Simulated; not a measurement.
{"material": "amorphous Si₇₅Zr₂₅ oxide", "nominal_atomic_percent": {"O": 66.67, "Si": 25.0, "Zr": 8.33}, "how_its_cells_were_made": "The learned potential PET-MAD-S 1.6 cooled 6 melts of about 100 atoms (starting temperature 4200 to 4500 K) at 92 to 99 K/ps, with its pressure corrected to DFT's, to 45% of their starting temperature, and then to 300 K in a few ps. VASP, in r²SCAN+rVV10 without spin, then relaxed each glass's atoms and volume at 0 K. Springs kept the hot anions from pairing. So fast a quench leaves more disorder than a real glass has, and the composition may really crystallise or unmix.", "cell": "Number 4 of 6. One cell's values scatter about the glass's.", "atoms_in_the_cell": {"O": 66, "Si": 25, "Zr": 8}, "structure": {"method": "A learned potential's quench, last relaxed in r²SCAN+rVV10 by our DFT code.", "cubic_cell_side_angstrom": 11.572, "positions_angstrom": {"O": [[9.36, 0.23, 3.31], [10.09, 3.45, 4.08], [8.13, 1.58, 10.18], [3.86, 9.83, 6.28], [11.21, 4.15, 6.42], [1.08, 4.35, 11.09], [10.37, 6.37, 4.71], [2.59, 0.0, 8.9], [10.9, 10.02, 2.04], [3.4, 7.42, 3.54], [5.74, 2.86, 10.43], [3.92, 10.69, 11.16], [8.88, 8.33, 8.59], [6.35, 9.43, 4.27], [9.31, 9.63, 11.53], [3.13, 2.41, 6.31], [0.11, 9.56, 6.88], [11.05, 4.54, 8.96], [7.59, 9.29, 1.95], [0.23, 7.22, 7.98], [2.21, 8.92, 8.25], [6.89, 8.31, 11.19], [1.53, 2.73, 1.49], [8.64, 2.11, 5.73], [7.76, 0.79, 7.73], [2.17, 9.61, 4.16], [2.11, 0.18, 5.6], [6.37, 0.1, 5.65], [10.31, 3.13, 11.04], [3.59, 3.81, 0.06], [4.67, 8.48, 9.32], [0.72, 2.33, 5.06], [5.09, 0.22, 8.01], [10.2, 0.2, 6.75], [5.86, 7.39, 2.63], [0.38, 10.51, 11.22], [7.83, 4.55, 5.02], [11.33, 8.05, 0.39], [6.84, 9.92, 7.64], [5.21, 5.45, 10.26], [10.88, 5.91, 2.03], [2.08, 1.9, 10.63], [9.88, 2.42, 8.01], [11.04, 10.43, 4.6], [6.24, 0.73, 0.45], [0.44, 0.66, 2.82], [4.41, 9.45, 2.06], [7.83, 2.73, 0.64], [3.74, 3.54, 9.01], [7.34, 7.58, 6.55], [1.81, 7.69, 5.87], [9.1, 9.47, 6.23], [10.45, 5.83, 10.96], [9.58, 0.91, 0.79], [3.99, 7.26, 0.8], [4.24, 11.17, 4.12], [9.24, 5.84, 7.34], [2.74, 1.82, 3.63], [8.88, 7.22, 0.87], [7.73, 2.55, 3.33], [6.26, 0.07, 2.89], [2.7, 0.44, 1.41], [8.15, 7.5, 3.84], [0.72, 4.81, 4.01], [0.84, 7.43, 3.42], [0.96, 2.54, 8.13]], "Si": [[10.49, 10.31, 6.11], [10.88, 9.64, 0.48], [4.34, 7.83, 2.28], [6.49, 11.48, 7.27], [2.07, 8.0, 4.29], [1.79, 1.41, 2.39], [2.1, 3.19, 0.05], [1.12, 8.34, 7.23], [10.83, 11.15, 3.18], [10.41, 6.78, 0.78], [11.19, 3.35, 7.81], [11.15, 4.4, 10.57], [9.11, 1.35, 7.05], [11.45, 6.15, 3.56], [6.81, 1.94, 11.11], [8.54, 3.19, 4.55], [9.16, 2.06, 11.37], [2.21, 1.74, 5.17], [3.08, 10.55, 5.09], [5.85, 10.95, 4.32], [8.15, 8.65, 0.55], [7.02, 8.39, 3.21], [4.57, 3.99, 10.31], [8.01, 8.82, 7.28], [11.47, 3.71, 4.88]], "Zr": [[4.63, 11.22, 1.39], [7.98, 1.02, 2.19], [3.9, 9.97, 8.28], [10.07, 6.74, 8.71], [8.51, 6.34, 5.45], [2.84, 1.97, 8.23], [5.19, 7.37, 10.78], [2.11, 11.44, 10.86]]}}, "density": {"method": "The volume that VASP's r²SCAN+rVV10 gave after the learned potential's quench.", "known_error": "It was 4% from the measured density (root mean square) in 45 oxide glasses and dense films.", "g_per_cm3": 2.67}, "thermal_conductivity": {"method": "Calculated by the harmonic theory of Allen and Feldman, in r²SCAN+rVV10 without spin, by our plane-wave PAW DFT code. That relaxed the cell's atoms again at its volume, to 0.003 eV/Å, and found its force constants by perturbation theory, at 500 eV and Γ. They were interpolated to 4×4×4 wavevectors, with the long-ranged forces of the Born charges. A mode's diffusivity sums its couplings to the others by the heat flux, and we gave that sum's delta function a Gaussian's standard deviation of 1.4 meV, which is four spacings of the lower half of the modes. The modes have Bose–Einstein statistics, and the structure is frozen at every temperature. Anharmonicity, the long free paths of sound waves, any electrons' heat and a film's interfaces are left out.", "known_error": "It usually reads low, and it failed its check on films. For about 55 bulk oxide glasses at room temperature, it gave a median 0.8 of the measured value, and 0.65 to 1.1 for eight in ten. About a quarter of those were measured as diffusivities, which we multiplied by our own heat capacities. For 19 oxide and nitride films the median was 0.8 too, but that range was 0.5 to 1.6, and it predicted the changes between one laboratory's films no better than assuming none. In–Zn and In–Ga–Zn oxides read 0.45 to 0.75, and no oxide of Hf or Zr could be checked. Other temperatures are nearly unchecked, and the cold values can be much lower still, as Si₃N₄'s was at 100 K.", "cautions": ["Some of these results are doubtful; see the notes after them."], "at_300_k_w_per_m_k": 0.677, "along_x_y_and_z_at_300_k_w_per_m_k": [0.786, 0.656, 0.589], "by_temperature_w_per_m_k": {"100 K": 0.366, "150 K": 0.486, "200 K": 0.569, "250 K": 0.63, "300 K": 0.677, "400 K": 0.743, "500 K": 0.785, "600 K": 0.813}, "notes_on_the_results": {"cautions": ["In this cell, some interpolated modes away from Γ are imaginary, and are left out."]}}, "dielectric_response": {"method": "Perturbation theory in r²SCAN+rVV10 by our DFT code, on a shifted 2×2×2 mesh, with the ions' part from the harmonic modes at Γ. One soft mode can dominate that part in a cell.", "known_error": "These weren't themselves checked against measurements. In 356 oxide cells both constants were a median 2% above those of a method in VASP, whose static constant erred by about 25% against measured oxides. That one was 1.6 to 1.8 times too high for five of nine films with much La or Zr, and only 0.4 to 0.6 of the four highest measured constants, those of Nb₂O₅, SrTa₂O₆, LaLuO₃ and a bismuth borate.", "electronic_dielectric_constant": 2.45, "static_dielectric_constant": 5.3, "mean_born_charges_e": {"O": -1.77, "Si": 3.31, "Zr": 4.25}}, "run_times": ["r²SCAN+rVV10 relaxation, perturbation theory with a field and Allen–Feldman sums in our DFT code (99 atoms): 492 s on 16 vCPUs (AMD EPYC)."]}